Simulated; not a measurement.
{"formula": "NbPd6Au", "space_group": "P4/mmm", "property": "electric field gradients and quadrupole couplings", "method": {"name": "r²SCAN", "program": "our DFT code", "known_error": "These runs use's own PAW data, which differ from the ground state's."}, "notes": ["The gradients are for atoms at rest. Vzz is the tensor's principal value of largest size. A coupling is the size of eQVzz/h, for the isotope's tabulated quadrupole moment Q (Stone, IAEA, INDC(NDS)-0833, 2021). A site's number counts its element's sites in the structure's order.", "Spin–orbit coupling is left out, which can move the gradients at and beside Au. In our tests it moved some heavy elements' by next to nothing, and Bi's in Bi₂Se₃ by over half."], "caution": "Some of these results are doubtful; see the notes after them.", "structure": {"cell": {"a": 3.944, "c": 7.938}, "sites": [["Nb", "1a", 0, 0, 0], ["Pd", "1c", 0.5, 0.5, 0], ["Pd", "1d", 0.5, 0.5, 0.5], ["Pd", "4i", 0, 0.5, 0.2391], ["Au", "1b", 0, 0, 0.5]], "relaxed_in": "r²SCAN", "starting_structure": "a calculated one from the Alexandria database"}, "values": {"sites": {"Nb": {"Vzz_1e21_V_per_m2": -1.24, "asymmetry": 0.0, "isotope": "93Nb", "quadrupole_coupling_size_MHz": 9.61, "highest_NQR_line_MHz": 1.6}, "Pd1": {"Vzz_1e21_V_per_m2": -10.7, "asymmetry": 0.0, "isotope": "105Pd", "quadrupole_coupling_size_MHz": 171, "highest_NQR_line_MHz": 51.2}, "Pd2": {"Vzz_1e21_V_per_m2": 0.62, "asymmetry": 0.0, "isotope": "105Pd", "quadrupole_coupling_size_MHz": 9.9, "highest_NQR_line_MHz": 2.97}, "Pd3": {"Vzz_1e21_V_per_m2": -5.62, "asymmetry": 0.28, "isotope": "105Pd", "quadrupole_coupling_size_MHz": 89.8, "highest_NQR_line_MHz": 26.5}, "Au": {"Vzz_1e21_V_per_m2": 4.09, "asymmetry": 0.0, "Vzz_axis": "along c", "isotope": "197Au", "quadrupole_coupling_size_MHz": 54.1, "highest_NQR_line_MHz": 27.1}}}, "ground_state": {"method": "r²SCAN", "program": "our DFT code", "energy_above_hull_meV_per_atom": 0, "magnetic_order": "none"}, "notes_on_the_results": {"notes": ["By Löwdin's projections in our DFT code, Au's d orbitals hold 9.72 electrons, and dxy + dx²−y² − (dxz + dyz)/2 − dz² is −0.01, with z along the axis of Vzz. These counts move charge from anions to cations, so they compare only between sites with like neighbours, and to about 0.03 electron. A positive imbalance makes Vzz more positive, but uneven p orbitals, which aren't counted, often outweigh it.", "The gradient at Pd1, Pd2 and Pd3 is what is left of large parts that cancel. In our repeats of gradients over 0.3 × 10²¹ V/m² that passed our other checks, our DFT code's and VASP's sizes differed by over a quarter at 3 of 36 sites of Pd.", "The gradient at Au is less sure than the known error says. Those of linear gold(I) were 11 to 38% too small, and those of square-planar gold(III) up to 1.9 mm/s off, most of all where the measured one is near zero.", "At Nb, Pd1, Pd2 and Pd3, a coarser mesh of k-points may change the gradient by up to a quarter, or by 0.04 × 10²¹ V/m² where it is small."]}, "run_times": {"this_property": ["Our DFT code, r²SCAN single point with electric field gradients (8 atoms, 3,150 k-points): 48 s on 4 vCPUs (Intel Xeon).", "Our DFT code, r²SCAN single point with electric field gradients on a coarser k-mesh as a check (8 atoms, 1,536 k-points): 27 s on 4 vCPUs (Intel Xeon).", "Our DFT code, r²SCAN single point (8 atoms, 810 k-points): 20 s on 4 vCPUs (AMD EPYC).", "Together these used 6.3 vCPU-minutes."]}}